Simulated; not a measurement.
{"formula": "Ba3ZnON2", "space_group": "P4/mmm", "property": "point defect", "of": {"defect": "N vacancy"}, "method": {"name": "HSE06 supercell at one k-point, with the atoms held where r²SCAN left them after a search in PBEsol, and corrected for its size", "program": "VASP 6.6.1, with our DFT code for the band gap and the permittivities, and pydefect 0.10.1 for the correction", "known_error": "Seven anion vacancies' levels were 0.5 eV from measured ones on average."}, "notes": ["Charges from +3 to +1 were calculated, in a supercell of 56 atoms whose images lie 11.6 Å apart. There, at one mean-value k-point, away from Γ, VASP relaxed four defect structures with PBEsol, and then, with r²SCAN, the best at each charge that the defect held. A relaxation stops, often at its first step in the second functional, once it is predicted to gain under 4 meV more in the first or 8 meV in the second, and that gain is counted. One that runs out of steps may have up to 50 meV left. The size correction (after Kumagai and Oba) uses a static permittivity of 53 to 56 by axis.", "A shallow level's depth isn't the hybrid's own, since the model takes its mass and permittivity from the study in r²SCAN."], "caution": "Some of these results are doubtful; see the notes after them.", "structure": {"cell": {"a": 4.107, "c": 9.167}, "sites": [["Ba", "1a", 0, 0, 0], ["Ba", "2h", 0.5, 0.5, 0.2818], ["Zn", "1b", 0, 0, 0.5], ["O", "1c", 0.5, 0.5, 0], ["N", "2g", 0, 0, 0.3011]], "relaxed_in": "r²SCAN", "starting_structure": "a calculated one from the Materials Project"}, "values": {"host_band_gap_eV": 1.29, "stable_charges": [1, 0], "further_charges_may_be_stable": true, "transition_levels": [{"charges": "+1/0", "above_valence_band_eV": 1.29, "below_conduction_band_eV": 0.0, "kind": "shallow donor"}]}, "ground_state": {"method": "r²SCAN", "program": "our DFT code", "energy_above_hull_meV_per_atom": 9, "magnetic_order": "none"}, "notes_on_the_results": {"notes": ["VASP then ran HSE06 on two of the defect's structures and on the perfect cell, with the atoms held. Those are the states that were stable in r²SCAN or might become so, and the hybrid hasn't tested any other charge. The valence-band top is the perfect cell's highest level, moved by r²SCAN's step from its k-point to the true top, and the gap of 1.3 eV is HSE06's by our DFT code.", "As the Fermi level rises through the gap, the defect's charge goes from +1 to 0. (+1/0) is shallow: no supercell had that charge, and a hydrogen-like model with a calculated band mass of 0.57 free-electron masses binds it by under 0.01 eV. No negative state was found to be stable in the gap.", "Counting from the valence-band top, the study from r²SCAN's energies, in the same gap, has (+1/0) shallow, under 0.01 eV from the conduction-band bottom by a hydrogen-like model.", "At a charge of +1, its nearest Zn (at first 1.82 Å away) moves about 0.05 Å inwards.", "No run was made at a charge of 0, so a deeper state there isn't ruled out. No run was made at a negative charge, since the search stops where PBEsol shows no level of the defect's own for more electrons, so such a state isn't ruled out.", "The remaining notes are on the crystal's structure and ground state.", "At its size, the gap in r²SCAN is typically 20 to 40% too narrow, by our tests, and can be under half the real one."]}, "run_times": {"this_property": ["Our DFT code, r²SCAN single point (7 atoms, 64 k-points): 7 s on 4 vCPUs (Intel Xeon).", "Our DFT code, HSE06 single point with band energies (7 atoms, 147 k-points, bands at 2 k-points): 57 s on 16 vCPUs (Intel Xeon).", "Our DFT code, r²SCAN single point with band energies (7 atoms, 128 k-points, bands at 4 k-points): 9 s on 4 vCPUs (Intel Xeon).", "Our DFT code, r²SCAN DFPT Γ-point phonons, permittivity and Born charges with their ground state (7 atoms, 256 k-points, further k-points of its own for the field's response): 50 s on 16 vCPUs (AMD EPYC).", "Our DFT code, r²SCAN DFPT Γ-point phonons with their ground state (7 atoms, 968 k-points): 51 s on 16 vCPUs (AMD EPYC).", "pydefect, finite-size charge corrections, 8 runs: 2 to 3 s each on 4 vCPUs (AMD EPYC), summing to 18 s.", "Its runs, timed or not, include those on the perfect crystal, and the semilocal search for the defect's structures."]}}